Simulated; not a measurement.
{"series": "Core levels after adsorption of the compounds SiX4 on bare Mo(110)", "what_changes": "the ligands", "about": "These values are gathered from the members' own records, and the series may have further members that aren't given here. A pair of members is compared in the methods that have both. The methods disagree on it if two put it in opposite orders, each by more than any stated margin, and it's otherwise too close to tell if one is within that margin. Signs are counted likewise. A percentage is null where the mean size is within the margin. Agreement between methods doesn't show that they're right.", "quantities": [{"quantity": "Si 2p3/2 binding energy from the Fermi level, in eV", "methods_and_checks": ["Plane-wave PAW DFT in VASP 6.6.1, as the difference of total energies with and without a core hole, corrected on a surface for the hole's periodic images. Each functional takes the same structure, which r²SCAN+rVV10 in our DFT code relaxed, mostly from a learned potential's proposal. Each element's binding energies are tied to one measured line, so the functionals' agreement on their size shows little, and it's their changes between members that test them. The runs have a frozen core, and on our test molecules r²SCAN's 2p shifts of Al, Si, P and S were on average 6 to 7% larger than all-electron PySCF's, by up to 0.6 eV, and some metals' were off by as large a share or more. A small shift whose initial- and final-state parts nearly cancel can be off by a larger one. A member with unlike atoms of an element gives the sort that its note names. Unless the quantity names an element, that atom can be of another element from one member to the next, as the one that binds comes first. Outside metals each face has its own zero, its vacuum level, so a change of binding energy between faces includes that of their potentials, and spectra wouldn't show it as it stands. Members can differ in their site and coverage, and their own records have the known errors."], "members": [{"member": "SiH4", "note": "2p3/2 of Si in SiH4, bonded to 4 H, and to 3 Mo of the surface; its own record has a doubt; its sort is unchecked against measurements", "r²SCAN": 100.09, "RPBE": 100.13, "PBEsol": 100.14}, {"member": "SiF4", "note": "2p3/2 of Si in SiF4, bonded to 4 F; its sort is unchecked against measurements", "r²SCAN": 102.42, "RPBE": 102.31, "PBEsol": 102.27}, {"member": "SiCl4", "note": "2p3/2 of Si in SiCl4, bonded to 4 Cl; its sort is unchecked against measurements", "r²SCAN": 103.28, "RPBE": 102.98, "PBEsol": 102.98}, {"member": "Si(OEt)4", "note": "2p3/2 of Si in Si(OEt)4, bonded to 4 O, and to Mo of the surface; its own record has a doubt; its sort is unchecked against measurements", "r²SCAN": 101.57, "RPBE": 101.51, "PBEsol": 101.49}], "agreement": {"margin": 0.1, "all methods": {"on_each_member's_sign": {"agree": 4, "disagree": 0}, "on_each_pair's_order": {"agree": 6, "disagree": 0}}, "RPBE against r²SCAN": {"on_each_member's_sign": {"agree": 4, "disagree": 0}, "on_each_pair's_order": {"agree": 6, "disagree": 0}, "mean_difference": -0.107, "mean_absolute_difference_as_percent_of_the_mean_size": 0.1, "mean_absolute_difference_in_changes_between_members_as_percent_of_their_mean_size": 10.3}, "PBEsol against r²SCAN": {"on_each_member's_sign": {"agree": 4, "disagree": 0}, "on_each_pair's_order": {"agree": 6, "disagree": 0}, "mean_difference": -0.12, "mean_absolute_difference_as_percent_of_the_mean_size": 0.1, "mean_absolute_difference_in_changes_between_members_as_percent_of_their_mean_size": 10.7}}}, {"quantity": "shift of the named atom's line from the free molecule's, in eV", "methods_and_checks": ["Plane-wave PAW DFT in VASP 6.6.1, as the difference of total energies with and without a core hole, corrected on a surface for the hole's periodic images. Each functional takes the same structure, which r²SCAN+rVV10 in our DFT code relaxed, mostly from a learned potential's proposal. Each element's binding energies are tied to one measured line, so the functionals' agreement on their size shows little, and it's their changes between members that test them. The runs have a frozen core, and on our test molecules r²SCAN's 2p shifts of Al, Si, P and S were on average 6 to 7% larger than all-electron PySCF's, by up to 0.6 eV, and some metals' were off by as large a share or more. A small shift whose initial- and final-state parts nearly cancel can be off by a larger one. A member with unlike atoms of an element gives the sort that its note names. Unless the quantity names an element, that atom can be of another element from one member to the next, as the one that binds comes first. Outside metals each face has its own zero, its vacuum level, so a change of binding energy between faces includes that of their potentials, and spectra wouldn't show it as it stands. Members can differ in their site and coverage, and their own records have the known errors."], "members": [{"member": "SiH4", "note": "2p3/2 of Si in SiH4, bonded to 4 H, and to 3 Mo of the surface; counted from free SiH4's Si bonded to 4 H; its own record has a doubt; its sort is unchecked against measurements", "r²SCAN": -2.38, "RPBE": -2.53, "PBEsol": -2.22}, {"member": "SiF4", "note": "2p3/2 of Si in SiF4, bonded to 4 F; counted from free SiF4's Si bonded to 4 F; its sort is unchecked against measurements", "r²SCAN": -4.82, "RPBE": -4.79, "PBEsol": -4.58}, {"member": "SiCl4", "note": "2p3/2 of Si in SiCl4, bonded to 4 Cl; counted from free SiCl4's Si bonded to 4 Cl; its sort is unchecked against measurements", "r²SCAN": -2.29, "RPBE": -2.49, "PBEsol": -2.26}, {"member": "Si(OEt)4", "note": "2p3/2 of Si in Si(OEt)4, bonded to 4 O, and to Mo of the surface; counted from free Si(OEt)4's Si bonded to 4 O; its own record has a doubt; its sort is unchecked against measurements", "r²SCAN": -1.3, "RPBE": -1.35, "PBEsol": -1.13}], "agreement": {"margin": 0.1, "all methods": {"on_each_member's_sign": {"agree": 4, "disagree": 0}, "on_each_pair's_order": {"agree": 5, "disagree": 0, "too_close_to_tell": 1}}, "RPBE against r²SCAN": {"on_each_member's_sign": {"agree": 4, "disagree": 0}, "on_each_pair's_order": {"agree": 5, "disagree": 0, "too_close_to_tell": 1}, "mean_difference": -0.0925, "mean_absolute_difference_as_percent_of_the_mean_size": 4.0, "mean_absolute_difference_in_changes_between_members_as_percent_of_their_mean_size": 7.4}, "PBEsol against r²SCAN": {"on_each_member's_sign": {"agree": 4, "disagree": 0}, "on_each_pair's_order": {"agree": 5, "disagree": 0, "too_close_to_tell": 1}, "mean_difference": 0.15, "mean_absolute_difference_as_percent_of_the_mean_size": 5.6, "mean_absolute_difference_in_changes_between_members_as_percent_of_their_mean_size": 6.0}}}, {"quantity": "shift from the substrate's own line, of a surface atom that the species has changed, in eV", "methods_and_checks": ["Plane-wave PAW DFT in VASP 6.6.1, as the difference of total energies with and without a core hole, corrected on a surface for the hole's periodic images. Each functional takes the same structure, which r²SCAN+rVV10 in our DFT code relaxed, mostly from a learned potential's proposal. Each element's binding energies are tied to one measured line, so the functionals' agreement on their size shows little, and it's their changes between members that test them. The runs have a frozen core, and on our test molecules r²SCAN's 2p shifts of Al, Si, P and S were on average 6 to 7% larger than all-electron PySCF's, by up to 0.6 eV, and some metals' were off by as large a share or more. A small shift whose initial- and final-state parts nearly cancel can be off by a larger one. A member with unlike atoms of an element gives the sort that its note names. Unless the quantity names an element, that atom can be of another element from one member to the next, as the one that binds comes first. Outside metals each face has its own zero, its vacuum level, so a change of binding energy between faces includes that of their potentials, and spectra wouldn't show it as it stands. Members can differ in their site and coverage, and their own records have the known errors."], "members": [{"member": "SiH4", "note": "3d5/2 of surface Mo bonded to H and 10 Mo, and to Si of the species; its own record has a doubt; its sort is unchecked against measurements", "r²SCAN": -0.23, "RPBE": -0.23, "PBEsol": -0.25}, {"member": "SiF4", "note": "3d5/2 of surface Mo bonded to 10 Mo, and to F of the species; its sort is unchecked against measurements", "r²SCAN": 0.02, "RPBE": 0.0, "PBEsol": 0.0}, {"member": "SiCl4", "note": "3d5/2 of surface Mo bonded to 10 Mo, and to Cl of the species; its sort is unchecked against measurements", "r²SCAN": -0.17, "RPBE": -0.18, "PBEsol": -0.17}, {"member": "Si(OEt)4", "note": "3d5/2 of surface Mo bonded to 10 Mo, and to O of the species; its own record has a doubt; its sort is unchecked against measurements", "r²SCAN": -0.04, "RPBE": -0.06, "PBEsol": -0.05}], "agreement": {"margin": 0.1, "all methods": {"on_each_member's_sign": {"agree": 2, "disagree": 0, "too_close_to_tell": 2}, "on_each_pair's_order": {"agree": 4, "disagree": 0, "too_close_to_tell": 2}}, "RPBE against r²SCAN": {"on_each_member's_sign": {"agree": 2, "disagree": 0, "too_close_to_tell": 2}, "on_each_pair's_order": {"agree": 4, "disagree": 0, "too_close_to_tell": 2}, "mean_difference": -0.0125, "mean_absolute_difference_as_percent_of_the_mean_size": 10.9, "mean_absolute_difference_in_changes_between_members_as_percent_of_their_mean_size": 8.0}, "PBEsol against r²SCAN": {"on_each_member's_sign": {"agree": 2, "disagree": 0, "too_close_to_tell": 2}, "on_each_pair's_order": {"agree": 4, "disagree": 0, "too_close_to_tell": 2}, "mean_difference": -0.0125, "mean_absolute_difference_as_percent_of_the_mean_size": 10.9, "mean_absolute_difference_in_changes_between_members_as_percent_of_their_mean_size": 8.0}}}]}